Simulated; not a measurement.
{"formula": "RhSnF6", "space_group": "P-1", "property": "effective masses", "method": {"name": "r²SCAN without spin–orbit coupling or phonons, as the bare bands' conductivity masses, averaged over each edge's carriers at 300 K", "program": "The DFT code and BoltzTraP2 26.3.1", "known_error": "We have no test on magnets or on bands as narrow as its holes', whose masses depend strongly on the functional, and whose real carriers often hop as small polarons."}, "notes": ["A carrier's mass is the harmonic mean over directions.", "The distance to the next band is the least at one k-point, among the states within 0.1 eV of the edge.", "A density-of-states mass is that of one band with both spins which would hold as many carriers.", "Spin–orbit coupling on its heavy atoms can change the masses markedly.", "The moments are held in their order, which a real crystal may have lost at 300 K. Another order, even of nearly the same energy, can halve or double a heavy mass.", "Coordinates of k are in the reciprocal axes of the conventional cell.", "The remaining notes are on the crystal's structure and ground state.", "The magnetic orders were compared without spin–orbit coupling, which is strong on Rh, and can change which is lowest.", "r²SCAN can choose the wrong magnetic order, or give one to a crystal that really has none."], "caution": "Some of these results are doubtful; see the notes after them.", "values": {"electron_mass_mₑ": 2.7, "electron_masses_by_direction_mₑ": {"at 6° from c": 1.7, "at 8° from a": 2.9, "at 9° from the normal to the ac plane": 5.3}, "electron_density_of_states_mass_mₑ": 2.6, "effective_density_of_conduction_states_at_300_K_per_cm3": 1e+20, "conduction_bottom_at": "near k = (0.47, 0.25, 0.51)", "distance_to_the_next_conduction_band_of_its_spin_eV": 2.75, "distance_to_the_conduction_bottom_of_the_other_spin_eV": 0.48, "hole_mass_mₑ": 5.2, "hole_masses_by_direction_mₑ": {"at 20° from [01−1]": 2.8, "at 22° from [110]": 7.0, "at 9° from [1−1−1]": 13}, "hole_density_of_states_mass_mₑ": 3.5, "effective_density_of_valence_states_at_300_K_per_cm3": 1.6e+20, "valence_top_at": "Γ", "distance_to_the_next_valence_band_of_its_spin_eV": 0.43, "distance_to_the_valence_top_of_the_other_spin_eV": 0.26}, "structure": {"cell": {"a": 5.062, "b": 5.143, "c": 5.526, "alpha": 64.27, "beta": 89.51, "gamma": 61.48}, "sites": [["Rh", "1a", 0, 0, 0], ["Sn", "1f", 0.5, 0, 0.5], ["F", "2i", 0.1121, 0.143, 0.2566], ["F", "2i", 0.2493, 0.1573, 0.7436], ["F", "2i", 0.4301, 0.45, 0.2736]], "relaxed_in": "r²SCAN", "starting_structure": "a calculated one from the Alexandria database"}, "ground_state": {"method": "r²SCAN", "program": "dft", "energy_above_hull_meV_per_atom": 53, "magnetic_order": "ferromagnetic", "kind_of_order_is_decided_in_this_method": false}, "notes_on_the_results": {"notes": ["The gap of these bands, 1.08 eV, is well under HSE06's, 2.90, so their edges may be other states than the real ones, or have other shapes.", "The remaining notes are on the crystal's structure and ground state.", "The magnetic order is undecided, since the lowest states are too close to rank with confidence.", "The gap depends on the order: in r²SCAN and on the same k-points, another state, with opposed spins and no net moment, has a gap that is 0.20 eV wider.", "Without a U, the gap in r²SCAN of a compound with moments on an open d shell can be several times too narrow."]}, "run_times": {"this_property": ["r²SCAN single point with band energies, 6 runs (8 atoms, 392 k-points, spin-polarised): from 14 s (bands at 1 k-point) to 22 s (bands at 320 k-points) on 16 vCPUs (AMD EPYC), summing to 1.7 min.", "BoltzTraP2, band interpolation and Boltzmann transport (8 atoms, 6 bands, 695 irreducible k-points): 22 s on 4 vCPUs (AMD EPYC).", "Together these used 29 vCPU-minutes."]}}